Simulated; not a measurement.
{"formula": "Ce4As3", "space_group": "I-43d", "property": "phonon spectrum", "method": {"name": "harmonic phonons by finite displacements in r²SCAN+rVV10", "program": "The DFT code for the forces and phonopy 4.13 for the interpolation, with our own scripts for the force constants and sums", "known_error": "Our tests against measurement had no spectrum whose electrons changed their state."}, "notes": ["The remaining notes are on the crystal's structure and ground state.", "r²SCAN leaves the 4f electron of trivalent Ce at the Fermi level, which can make an insulator a metal. A partly filled 4f shell has several states in r²SCAN, and a calculation can end in one that is up to 0.1 eV per atom above the lowest.", "r²SCAN+rVV10 can give a metal moments that are too large, or that the real one lacks, and can choose the wrong order."], "caution": "Some of these results are doubtful; see the notes after them.", "structure": {"cell": {"a": 9.064}, "sites": [["Ce", "16c", 0.0688, 0.0688, 0.0688], ["As", "12a", 0.375, 0, 0.25]], "relaxed_in": "r²SCAN+rVV10", "starting_structure": "a calculated one from the Materials Project"}, "values": {"has_imaginary_modes": null, "highest_frequency_cm-1": null, "mean_frequency_cm-1": null, "zero_point_energy_meV_per_atom": null, "vibrational_entropy_J_per_K_mol_atoms": null, "isochoric_heat_capacity_J_per_K_mol_atoms": null}, "ground_state": {"method": "r²SCAN+rVV10", "program": "dft", "energy_above_hull_meV_per_atom": 19, "magnetic_order": "ferromagnetic", "kind_of_order_is_decided_in_this_method": false}, "notes_on_the_results": {"notes": ["The spectrum isn't settled, since shifts of the atoms by about 0.003 Å changed the energy or the moments by more than harmonic forces allow.", "So the following numbers, which the forces give all the same, don't count as values. They may be far off, and show neither that the crystal is stable nor that it would distort. They were found by frozen waves at 3 distinct wavevectors, interpolated by phonopy from a superlattice that is at least 15 Å across. The lowest mode is 61i cm⁻¹ at N.", "At Γ the optical modes are at 73 (×3), 73 (×3), 76 (×3), 99, 100, 101 (×2), 103 (×3), 106 (×2), 118 (×3), 124 (×3), 125 (×2), 133, 171 (×3), 172 (×3), 173 (×3) and 173 (×3) cm⁻¹. The whole spectrum's top is 196 cm⁻¹.", "On the zone's boundary, where a wave doubles the cell, the lowest mode at each point is 61i cm⁻¹ at N and 57 cm⁻¹ at H.", "With every imaginary mode, which is 5.3% of all, taken as a real one of the same size, the sums over the zone give a mean frequency of 112 cm⁻¹, a zero-point energy of 20.9 meV per atom, and at 298 K an entropy of 43.5 and a heat capacity of 24.2 J/(K·mol of atoms).", "The remaining notes are on the crystal's structure and ground state.", "The magnetic order is undecided, since the states that were compared may fill their orbitals differently."]}, "run_times": {"this_property": ["r²SCAN+rVV10 single point (14 atoms, 128 k-points, spin-polarised): 30 min on 4 vCPUs (Intel Xeon).", "r²SCAN+rVV10 single point, 4 runs (14 atoms, 128 k-points, spin-polarised): 63 min to 1.8 h each on 16 vCPUs, summing to 5.7 h.", "r²SCAN+rVV10 single point, 13 runs (28 atoms, spin-polarised): from 38 min to 4.9 h (both of those: 64 k-points) on 32 vCPUs, summing to 27 h.", "r²SCAN+rVV10 single point, with its SCF unconverged, 19 runs (28 atoms, spin-polarised): from 34 min to 3.1 h (both of those: 64 k-points) on 16 vCPUs, summing to 26 h.", "phonopy, phonon spectrum and thermal properties from given force constants (14 atoms): 2 s on 4 vCPUs (Intel Xeon).", "Together these used 1371 vCPU-hours."]}}